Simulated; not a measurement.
{"formula": "Hf5Ga3", "space_group": "P6_3/mcm", "property": "magnetic ground state among collinear orders", "method": {"name": "r²SCAN", "program": "dft", "known_error": "On metals with no moment on V to Ni or in an f shell in our tests, it told rightly whether a magnet has a net moment or is an antiferromagnet in 4 of 7, gave moments to 7 of 18 that have no magnetic order, and made weak magnets' moments several times too large. Its competing phases and elements may have used one too. Put on one zero, their energies agreed within 0.13 meV per atom in nine of ten, but about one magnetic run in fifty ended in another state."}, "notes": ["The moments are spins alone, and a site's is that within a sphere whose radius is about 0.4 of its atom's shortest bond.", "A label such as Hf1 counts that element's sites, in the structure's order.", "The values with spin–orbit coupling rest on a further run, with no atom moved and the spins started along c. All the others leave it out.", "The polarisation is averaged over about 0.1 eV."], "caution": "Some of these results are doubtful; see the notes after them.", "values": {"magnetic_order": "ferromagnetic", "kind_of_order_is_decided_in_this_method": false, "net_moment_μB_per_formula_unit": 0.78, "magnetisation_T": 0.059, "site_moments_μB": {"Hf1": 0.15, "Hf2": 0.05}, "spin_polarisation_at_fermi_level_percent": 0, "with_spin_orbit": {"sizes_of_spin_moments_μB": {"Hf": {"from": 0.05, "to": 0.19}}, "net_spin_moment_μB_per_formula_unit": 0.91}, "without_it_on_the_same_k_points": {"sizes_of_spin_moments_μB": {"Hf": {"from": 0.05, "to": 0.19}}, "net_spin_moment_μB_per_formula_unit": 0.94}, "list_of_orders": [{"order": "parallel spins", "energy_meV_per_magnetic_atom": 0}, {"order": "spins opposed in 1/3 of the Hf1–Hf1 pairs at 4.60 Å", "energy_meV_per_magnetic_atom": 2.5}, {"order": "spins opposed in 2/3 of the Hf1–Hf1 pairs at 4.60 Å", "energy_meV_per_magnetic_atom": 2.8}, {"order": "spins opposed in all of the Hf1–Hf1 pairs at 4.60 Å", "energy_meV_per_magnetic_atom": 5.2}]}, "structure": {"cell": {"a": 7.961, "c": 5.678}, "sites": [["Hf", "4d", "1/3", "2/3", 0], ["Hf", "6g", 0.2427, 0, 0.25], ["Ga", "6g", 0.6075, 0, 0.25]], "relaxed_in": "r²SCAN", "starting_structure": "a measured one from the Crystallography Open Database"}, "ground_state": {"method": "r²SCAN", "program": "dft", "energy_above_hull_meV_per_atom": 0}, "notes_on_the_results": {"notes": ["A first run with spin–orbit coupling lost most or all of the spin moments, or their order. So the values with the coupling are from a repeat by direct minimisation from larger moments, which ended with a free energy 0.6 meV per atom lower. The first runs, with the coupling and without it, were on the DFT code, and the repeats on 0.2.0.", "By their coarse meshes of k-points, the list's energies can be several meV off.", "Learned potentials relaxed some other structures of this formula and put them higher, and DFT didn't calculate them, so one may still be lower.", "The magnetic order is undecided, since the lowest states are too close to rank with confidence. One of them has opposed spins and no net moment, and the values are for another. DFT often gives a metal weak moments that the real one lacks, so this one's may not be real.", "This is the lowest state found from 14 collinear starts. The list's distances and energies, per magnetic atom, are from rougher runs with fewer k-points, on the structure relaxed from parallel spins. With the two compared states relaxed and with the full k-points, the best other state lies 1.1 meV per magnetic atom higher. The list leaves out the state without moments, which lies at +9.9. The atoms that count as magnetic here are 2/5 of the Hf."]}}